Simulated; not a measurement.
{"formula": "Ga3PTe3", "space_group": "Cm", "property": "Seebeck coefficient against doping and temperature", "of": {"carriers": "electrons"}, "method": {"name": "Boltzmann equation at a constant relaxation time, on r²SCAN's bands with spin–orbit coupling and without rVV10", "program": "The DFT code and BoltzTraP2 26.3.1", "known_error": "In our tests on six undoped semimetals at 300 K, it had the wrong sign in four, and missed the measured coefficients by 9 to 177 μV/K. In later tests with the DFT code on ScAs and WSi₂, whose bands overlap by over 1 eV, it had the right signs, and missed their small coefficients by up to 7 μV/K. In our tests on 18 doped crystals with gaps under 1 eV in r²SCAN, it missed 76 measured coefficients by 24 μV/K in the median, and nine in ten by under 100."}, "notes": ["BoltzTraP2 interpolated the bands from 508 k-points that symmetry leaves distinct, and misses further points near the edges by about 3 meV.", "The undoped values hang on the gap, and the coefficient above all on the assumption that electrons and holes have the same relaxation time.", "Each mass is that of one parabolic band with as many electrons and the same conductivity or Seebeck coefficient. Those are of the electrons alone, and count the undoped crystal's own among them.", "The values without an axis are for grains of all orientations side by side. In so low a symmetry the axes are the conductivity's principal ones, which are found anew at each doping and temperature.", "While one sign of carrier conducts, the coefficient depends on how the relaxation time changes with energy, and not on its length. The second set of values has scattering in proportion to the density of states, which in doped crystals missed measurements by more, nearly always falling short, and sometimes had the wrong sign.", "Doping only moves the Fermi level in the static crystal's bands, which is crude at 10²¹ per cm³. Phonon drag and polarons are left out, and whether the crystal can be so doped or so heated isn't calculated."], "caution": "Some of these results are doubtful; see the notes after them.", "values": {"net_doping_per_cm3": [1e+18, 1e+19, 1e+20, 1e+21], "seebeck_coefficient_microvolt_per_K": {"300 K": [-100, -158, -80, -26], "600 K": [-89, -135, -144, -52], "900 K": [-90, -107, -166, -79]}, "seebeck_coefficient_with_scattering_by_density_of_states_microvolt_per_K": {"300 K": [-94, -24, -25, -1], "600 K": [-75, -69, -45, -7], "900 K": [-72, -72, -63, -15]}, "seebeck_coefficient_by_axis_microvolt_per_K": {"best conducting": {"300 K": [8, -171, -81, -27], "600 K": [56, -15, -147, -53], "900 K": [45, 21, -186, -80]}, "second": {"300 K": [-174, -133, -78, -31], "600 K": [-189, -205, -145, -63], "900 K": [-195, -200, -133, -92]}, "third": {"300 K": [-199, -171, -82, -15], "600 K": [-233, -224, -140, -33], "900 K": [-224, -220, -176, -56]}}, "conductivity_over_relaxation_time_1e18_per_ohm_m_s": {"300 K": [0.52, 1.5, 11, 74], "600 K": [2.5, 2.8, 11, 71], "900 K": [5.9, 6.2, 11, 68]}, "conductivity_over_relaxation_time_by_axis_1e18_per_ohm_m_s": {"best conducting": {"300 K": [0.69, 1.8, 14, 94], "600 K": [3.3, 3.3, 14, 91], "900 K": [8.2, 8.1, 14, 87]}, "second": {"300 K": [0.52, 1.5, 9.8, 78], "600 K": [2.5, 3.1, 9.6, 76], "900 K": [6.0, 6.5, 11, 74]}, "third": {"300 K": [0.36, 1.3, 9.6, 49], "600 K": [1.6, 2.0, 9.0, 47], "900 K": [3.6, 3.9, 8.7, 44]}}, "undoped_seebeck_coefficient_microvolt_per_K": {"300 K": -58, "600 K": -82, "900 K": -88}, "undoped_seebeck_coefficient_with_scattering_by_density_of_states_microvolt_per_K": {"300 K": -103, "600 K": -75, "900 K": -72}, "undoped_seebeck_coefficient_by_axis_microvolt_per_K": {"best conducting": {"300 K": 64, "600 K": 64, "900 K": 48}, "second": {"300 K": -150, "600 K": -186, "900 K": -195}, "third": {"300 K": -201, "600 K": -234, "900 K": -224}}, "undoped_conductivity_over_relaxation_time_1e18_per_ohm_m_s": {"300 K": 0.48, "600 K": 2.4, "900 K": 5.9}, "undoped_conductivity_over_relaxation_time_by_axis_1e18_per_ohm_m_s": {"best conducting": {"300 K": 0.68, "600 K": 3.3, "900 K": 8.2}, "second": {"300 K": 0.45, "600 K": 2.4, "900 K": 5.9}, "third": {"300 K": 0.3, "600 K": 1.5, "900 K": 3.6}}, "undoped_carriers_of_each_sign_per_cm3": {"300 K": 2e+18, "600 K": 1.4e+19, "900 K": 4e+19}, "fermi_level_above_the_conduction_band_bottom_eV": {"300 K": [0.02, 0.08, 0.21, 0.5], "600 K": [0.04, 0.06, 0.18, 0.49], "900 K": [0.05, 0.06, 0.15, 0.47]}, "conductivity_mass_in_electron_masses": {"300 K": [0.16, 0.19, 0.25, 0.38], "600 K": [0.23, 0.23, 0.27, 0.39], "900 K": [0.27, 0.28, 0.29, 0.41]}, "seebeck_mass_in_electron_masses": {"300 K": [0.22, 0.33, 0.6, 0.85], "600 K": [0.49, 0.51, 0.65, 0.88], "900 K": [0.64, 0.65, 0.71, 0.92]}, "highest_power_factor_over_relaxation_time_1e10_W_per_m_K2_s": {"300 K": 7.6, "600 K": 26, "900 K": 47}, "doping_at_that_power_factor_per_cm3": {"300 K": 2e+20, "600 K": 3e+20, "900 K": 4e+20}, "seebeck_coefficient_at_that_power_factor_microvolt_per_K": {"300 K": -62, "600 K": -100, "900 K": -114}, "with_a_coefficient_of_at_least_100_microvolt_per_K": {"highest_power_factor_over_relaxation_time_1e10_W_per_m_K2_s": {"300 K": 6.9}, "doping_at_that_power_factor_per_cm3": {"300 K": 6e+19}, "seebeck_coefficient_at_that_power_factor_microvolt_per_K": {"300 K": -101}}, "gap_of_these_bands_eV": 0.03}, "structure": {"cell": {"a": 13.499, "b": 4.046, "c": 7.1, "beta": 99.13}, "sites": [["Ga", "2a", 0, 0, 0], ["Ga", "2a", 0.2455, 0, 0.7589], ["Ga", "2a", 0.4991, 0, 0.5454], ["P", "2a", 0.0657, 0, 0.7087], ["Te", "2a", 0.3092, 0, 0.4418], ["Te", "2a", 0.5778, 0, 0.2153], ["Te", "2a", 0.8051, 0, 0.9905]], "relaxed_in": "r²SCAN+rVV10", "starting_structure": "a calculated one, made by putting other elements into a structure from the Materials Project or the Crystallography Open Database and relaxing it with the learned potential PET-OMat"}, "ground_state": {"method": "r²SCAN+rVV10", "program": "dft", "energy_above_hull_meV_per_atom": 43, "magnetic_order": "none"}, "notes_on_the_results": {"notes": ["The undoped crystal's own electrons and holes change the coefficient by 10 μV/K or more up to 10¹⁸ per cm³ at 300 K, up to 10¹⁹ at 600 K and up to 10²⁰ at 900 K, and the second set's often at heavier doping and lower temperature too. Those values hang on the gap, and on giving electrons and holes the same relaxation time. r²SCAN usually makes a gap too narrow. HSE06 gives these bands a gap of 0.38 eV.", "The bands have a gap of 0.03 eV, against a gap of 0.06 eV without spin–orbit coupling. A narrow gap or an overlap can change much with the method, and these results with it.", "Within 0.3 eV of their bottom, the conduction bands have minima at Γ (one valley), at the zone-boundary point k = (0.5, 0.5, −0.5) (2 valleys, 0.10 eV higher) and at the zone-boundary point k = (1, 0, 0) (one valley, 0.21 eV higher). Here k is in the reciprocal axes of the conventional cell. Valleys with a barrier of under 15 meV between them count as one.", "The highest power factor is sought among the dopings of 10¹⁷ to 10²¹ per cm³ that give the coefficient the carriers' own sign, and leave the Fermi level within 0.5 eV of the gap. At 300 K its coefficient is under 100 μV/K in size, so the carriers' own conduction of heat would leave a poor thermoelectric.", "The remaining notes are on the crystal's structure and ground state.", "Another structure of this formula, one built by analogy in space group Pmn2_1, lies 9 meV per atom below the crystal.", "In r²SCAN+rVV10, a gap as narrow as this crystal's is often half the real one, or less."]}, "run_times": {"this_property": ["r²SCAN single point, 2 runs (7 atoms): 8 s (60 k-points) and 36 s (432 k-points) on 4 vCPUs (AMD EPYC).", "r²SCAN single point with band energies (7 atoms, 240 k-points, bands at 282 k-points): 17 s on 16 vCPUs (AMD EPYC).", "r²SCAN single point with band energies, 2 runs (7 atoms, 240 k-points, bands at 16 k-points): 20 to 21 s each on 4 vCPUs (AMD EPYC).", "r²SCAN+SOC single point with band energies, 4 runs (7 atoms, 270 k-points): from 13 s (bands at 26 k-points) to 94 s (bands at 193 k-points) on 16 vCPUs, summing to 3.1 min.", "BoltzTraP2, band interpolation and Boltzmann transport (7 atoms, 12 bands, 508 irreducible k-points): 32 s on 4 vCPUs (Intel Xeon).", "BoltzTraP2, band interpolation and search for valleys (7 atoms, 12 bands, 508 irreducible k-points): 24 s on 4 vCPUs (Intel Xeon).", "Together these used 64 vCPU-minutes."]}}